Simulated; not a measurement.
{"formula": "NaTlTeF6", "space_group": "P-31c", "property": "refractive index and optical absorption", "method": {"name": "r²SCAN by independent particles, moved to HSE06's gap, without excitons, local fields, phonons or spin–orbit coupling", "program": "dft", "known_error": "In our tests on 54 crystals with direct gaps over 1.2 eV, it missed the refractive index measured below the gap by 3% on average, while Abbe numbers were about a quarter too high, and absorption near the edge was often only half the measured."}, "notes": ["If p, d or f levels of Tl and Te form a band edge, spin–orbit coupling mixes them, which can shrink the spread between polarisations.", "The onsets share the error of HSE06's gap. In our tests on ten halides of Tl or Pb, HSE06 without spin–orbit coupling missed the measured gap by 0.3 eV on average, either way.", "In our tests on five halides of Tl or Pb, HSE06's gap with the coupling was 0.4 to 1.0 eV narrower than the measured one.", "The remaining notes are on the crystal's structure and ground state.", "Without spin–orbit coupling, the gap in r²SCAN of a halide of Tl or Pb is typically about 10% too narrow.", "With spin–orbit coupling a gap in r²SCAN is usually too narrow, so it needn't be nearer the real one than the gap without."], "caution": "Some of these results are doubtful; see the notes after them.", "values": {"refractive_index_at_long_wavelengths": 1.64, "electronic_permittivity": 2.69, "refractive_index_at_589_nm": 1.68, "birefringence_at_long_wavelengths": 0.002, "birefringence_at_589_nm": 0.008, "abbe_number": 24, "onset_of_direct_absorption_at_1_per_μm_eV": 4.8, "onset_above_band_gap_eV": 0.03, "onset_of_direct_absorption_at_10_per_μm_eV": 5.17, "direct_absorption_at_589_nm_per_μm": 0, "efficiency_of_an_ideal_solar_cell_0.5_μm_thick_by_direct_absorption_percent": 0.0}, "structure": {"cell": {"a": 5.939, "c": 11.474}, "sites": [["Na", "2c", "1/3", "2/3", 0.25], ["Tl", "2b", 0, 0, 0], ["Te", "2d", "2/3", "1/3", 0.25], ["F", "12i", 0.028, 0.388, 0.6499]], "relaxed_in": "r²SCAN", "starting_structure": "a calculated one from the Alexandria database"}, "ground_state": {"method": "r²SCAN", "program": "dft", "energy_above_hull_meV_per_atom": 94, "magnetic_order": "none"}, "notes_on_the_results": {"notes": ["Every transition is moved up by 0.75 eV, which makes the least direct gap 4.79 eV, as in HSE06. That is also its band gap, to within 0.02 eV.", "The transition across r²SCAN's least direct gap, at Γ, is allowed: its Kane energy 2|p|²/m is 1.68 eV, as a mean over polarisations (0.00 across c and 5.0 along c).", "Some polarisation reaches 1 per μm at 4.79 eV, and at 5.10 eV all of them do, a spread of 0.31 eV. By axis, it is first reached at 5.10 eV across c and 4.79 eV along c.", "Up to 12 eV, the mean ε₂, smoothed by 0.1 eV, has peaks of 4.1 at 5.4 eV, 2.4 at 6.7 eV, 4.0 at 9.1 eV and 1.0 at 10.8 eV.", "Spin–orbit coupling, which is left out, narrows the least direct gap by 0.27 eV, and may move the onsets by as much."]}, "run_times": {"this_property": ["HSE06 single point with band energies (18 atoms, 32 k-points, bands at 1 k-point): 28 s on 16 vCPUs (Intel Xeon).", "r²SCAN single point with independent-particle optics (18 atoms, 75 k-points, 148 bands, k·p interpolation between the k-points): 32 s on 4 vCPUs (Intel Xeon).", "r²SCAN single point with independent-particle optics (18 atoms, 75 k-points, 1 k-point for the optics, 37 empty bands): 14 s on 4 vCPUs (Intel Xeon).", "Together these used 11 vCPU-minutes."]}}